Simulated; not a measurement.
{"formula": "K2RuO4", "space_group": "Pnma", "property": "altermagnetism and spin splitting", "method": {"name": "r²SCAN", "program": "dft", "known_error": "Its classing of a given order agreed with a second analysis for all 137 antiferromagnets in our tests, so it is as sure as the calculated order and structure."}, "notes": ["In the calculated order, spins are opposed in half of the Ru–Ru pairs at 4.78 Å and in all at 5.31 Å. The real crystal's pattern can be another.", "The remaining notes are on the crystal's structure and ground state.", "r²SCAN can choose the wrong magnetic order, or give one to a crystal that really has none."], "caution": "The crystal's structure or ground state is in some doubt; see the notes after the results.", "structure": {"cell": {"a": 7.75, "b": 6.07, "c": 10.66}, "sites": [["K", "4c", 0, 0.25, 0.2065], ["K", "4c", 0.1525, 0.25, 0.5677], ["Ru", "4c", 0.2117, 0.25, 0.9202], ["O", "4c", 0.3173, 0.25, 0.069], ["O", "4c", 0.4861, 0.25, 0.5644], ["O", "8d", 0.212, 0.5129, 0.3408]], "relaxed_in": "r²SCAN", "starting_structure": "a calculated one from the Materials Project"}, "values": {"is_altermagnet": false, "largest_spin_moment_within_a_sphere_μB": 0.79, "best_other_order_less_best_altermagnet_meV_per_magnetic_atom": -2.7}, "ground_state": {"method": "r²SCAN", "program": "dft", "energy_above_hull_meV_per_atom": 33, "magnetic_order": "antiferromagnetic"}, "notes_on_the_results": {"notes": ["It isn't an altermagnet, since a translation takes one spin's atoms to the other's, which makes the two spins' bands the same at every k-point. Of the orders that were searched, the best altermagnet lies 2.7 meV per Ru higher. That compares the best order of each sort on the structure and k-points of the search's rougher runs, and so leaves out what each gains by relaxing.", "The remaining notes are on the crystal's structure and ground state.", "The crystal lies 33 meV per atom above another structure of this formula, one built by analogy with a form of Na₂RuO₄, in space group P2_1/c.", "Without a U, the gap in r²SCAN of a compound with moments on an open d shell can be several times too narrow.", "The ground state leaves out spin–orbit coupling, which is strong on Ru, and can change or remove the moments, and with them the order and any gap."]}}